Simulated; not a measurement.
{"formula": "NiRhCu2", "space_group": "C2/m", "property": "relaxed structure and formation energy", "method": {"name": "r²SCAN", "program": "dft", "known_error": "On magnetic metals in our tests, it missed measured formation enthalpies by 0.08 eV per atom and volumes by 2% on average. Its competing phases and elements may have used any of our builds. Put on one zero, their energies agreed within 0.13 meV per atom in nine of ten, but about one magnetic run in fifty ended in another state."}, "notes": ["A learned potential took the relaxation's first steps, and DFT finished it. No distortion of lower symmetry was looked for, except any that an order of spins or orbitals brings, so the crystal may be unstable against one.", "The hull is built from a list of measured and predicted phases of these elements, in the same method. Most of those were relaxed by a learned potential and then loosely by DFT, which in a few left the potential's cell as it was.", "In our tests the cohesive energies of 22 transition metals missed by 0.4 eV per atom on average, and a compound carries its elements' errors in proportion.", "The states at the Fermi level are averaged over about 0.1 eV.", "The formation energy is relative to ferromagnetic fcc Ni, fcc Rh and fcc Cu.", "Our list of phases has no other structure of this formula, so none was compared.", "The calculation leaves out spin–orbit coupling, which is strong on Rh, and can change or remove the moments, and with them the order and any gap."], "caution": "Some of these results are doubtful; see the notes after them.", "values": {"formation_energy_eV_per_atom": 0.052, "energy_above_hull_meV_per_atom": 52, "cohesive_energy_eV_per_atom": 4.42, "band_gap_eV": 0.0, "states_at_fermi_level_per_eV_per_atom": 0.87, "unenhanced_sommerfeld_coefficient_mJ_per_K2_per_mol_of_atoms": 2.06, "density_g_per_cm3": 10.08, "volume_Å3_per_atom": 11.89, "magnetic_order": "ferromagnetic", "kind_of_order_is_decided_in_this_method": false, "net_moment_μB_per_formula_unit": 0.83, "dimensions_of_bonding": 3, "is_polar": false, "nearest_neighbours_Å": {"Cu–Cu": 2.51, "Ni–Cu": 2.53, "Ni–Rh": 2.55}, "neighbours": {"Ni": "6 Cu (4 at 2.53 and 2 at 2.58 Å), 4 Rh at 2.55 Å and 2 Ni at 2.57 Å [cuboctahedron]", "Rh": "4 Ni at 2.55 Å, 2 Rh at 2.57 Å and 6 Cu (2 at 2.57 and 4 at 2.59 Å) [cuboctahedron]", "Cu": "6 Cu (2 at 2.51, 2 at 2.57 and 2 at 2.61 Å), 3 Ni (2 at 2.53 and 1 at 2.58 Å) and 3 Rh (1 at 2.57 and 2 at 2.59 Å) [cuboctahedron]"}, "lowest_mixture_of_other_formulas": [{"formula": "Cu", "share_of_atoms": 0.5}, {"formula": "Ni4Rh", "space_group": "I4/m", "share_of_atoms": 0.312, "formation_energy_eV_per_atom": -0.002, "structure_is_from": "Alexandria"}, {"formula": "Rh", "share_of_atoms": 0.188}], "energy_above_that_mixture_meV_per_atom": 52}, "structure": {"cell": {"a": 8.53, "b": 2.57, "c": 4.415, "beta": 100.8}, "sites": [["Ni", "2a", 0, 0, 0], ["Rh", "2d", 0, 0.5, 0.5], ["Cu", "4i", 0.253, 0, 0.7577]], "relaxed_in": "r²SCAN", "before_relaxation": {"source": "a calculated one from the Alexandria database", "space_group": "C2/m", "cell": {"a": 8.656, "b": 2.598, "c": 4.464, "beta": 100.63}, "sites": [["Ni", "2a", 0, 0, 0], ["Rh", "2d", 0, 0.5, 0.5], ["Cu", "4i", 0.2529, 0, 0.7566]]}}, "notes_on_the_results": {"notes": ["The magnetic order is undecided, since the lowest states are too close to rank with confidence. DFT often gives a metal weak moments that the real one lacks, so this one's may not be real."]}, "run_times": {"relaxation_and_ground_state": ["The learned potential PET-OMat, first guess at the structure, which DFT may not use (4 atoms): 9 s on 4 vCPUs (Intel Xeon).", "r²SCAN single point, 6 runs (4 atoms): from 8 s (192 k-points, spin-polarised) to 50 s (1,024 k-points, spin-polarised, light settings) on 4 vCPUs (Intel Xeon), summing to 2.6 min.", "r²SCAN single point, 6 runs (spin-polarised): from 16 s (8 atoms, 486 k-points, light settings) to 71 s (8 atoms, 2,560 k-points) on 16 vCPUs, summing to 4.0 min.", "r²SCAN relaxation, 5 runs (spin-polarised): from 8 s (4 atoms, 900 k-points, 6 steps) to 1.8 min (8 atoms, 2,560 k-points, 4 steps) on 16 vCPUs, summing to 5.4 min.", "r²SCAN single point, 5 runs (spin-polarised, light settings): from 26 s (8 atoms, 512 k-points) to 5.8 min (16 atoms, 256 k-points) on 16 vCPUs, summing to 11 min.", "r²SCAN single point with band energies, 2 runs (4 atoms, 5,120 k-points, bands at 574 k-points, spin-polarised): 28 to 48 s each on 16 vCPUs.", "Together these used 6.0 vCPU-hours."]}}